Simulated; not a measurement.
{"formula": "MnZr2Se4", "space_group": "C2/m", "property": "relaxed structure and formation energy", "method": {"name": "r²SCAN", "program": "dft", "known_error": "On magnetic metals in our tests, it missed measured formation enthalpies by 0.08 eV per atom and volumes by 2% on average. Its competing phases and elements may have used any of our builds. Put on one zero, their energies agreed within 0.13 meV per atom in nine of ten, but about one magnetic run in fifty ended in another state."}, "notes": ["A learned potential took the relaxation's first steps, and DFT finished it. No distortion of lower symmetry was looked for, except any that an order of spins or orbitals brings, so the crystal may be unstable against one.", "The hull is built from a list of measured and predicted phases of these elements, in the same method. Most of those were relaxed by a learned potential and then loosely by DFT, which in a few left the potential's cell as it was.", "In our tests the cohesive energies of 22 transition metals missed by 0.4 eV per atom on average, and a compound carries its elements' errors in proportion.", "The states at the Fermi level are averaged over about 0.1 eV.", "A label such as Se1 counts that element's sites, in the structure's order.", "Our list of phases has no other structure of this formula, so none was compared.", "Without a U, r²SCAN can turn an insulating sulfide or selenide with moments into a metal, as r²SCAN did GaV₄S₈ in our tests, though most such metals had no gap in HSE06 either.", "r²SCAN can give a metal moments that are too large, or that the real one lacks, and can choose the wrong order."], "structure": {"cell": {"a": 14.277, "b": 3.759, "c": 6.527, "beta": 117}, "sites": [["Mn", "2a", 0, 0, 0], ["Zr", "4i", 0.2517, 0, 0.2373], ["Se", "4i", 0.1175, 0, 0.7833], ["Se", "4i", 0.3765, 0, 0.7083]], "relaxed_in": "r²SCAN", "before_relaxation": {"source": "a calculated one from the Alexandria database", "space_group": "C2/m", "cell": {"a": 14.208, "b": 3.75, "c": 6.509, "beta": 116.79}, "sites": [["Mn", "2a", 0, 0, 0], ["Zr", "4i", 0.25, 0, 0.2376], ["Se", "4i", 0.1161, 0, 0.7816], ["Se", "4i", 0.3803, 0, 0.709]]}}, "values": {"formation_energy_eV_per_atom": -1.393, "energy_above_hull_meV_per_atom": 11, "cohesive_energy_eV_per_atom": 4.92, "band_gap_eV": 0.0, "states_at_fermi_level_per_eV_per_atom": 0.3, "unenhanced_sommerfeld_coefficient_mJ_per_K2_per_mol_of_atoms": 0.72, "density_g_per_cm3": 5.89, "volume_Å3_per_atom": 22.3, "magnetic_order": "antiferromagnetic", "kind_of_order_is_decided_in_this_method": true, "net_moment_μB_per_formula_unit": 0.0, "dimensions_of_bonding": 3, "is_polar": false, "nearest_neighbours_Å": {"Mn–Se": 2.64, "Zr–Se": 2.7}, "neighbours": {"Mn": "6 Se (2 at 2.64 and 4 at 2.69 Å) and 2 Zr at 3.20 Å [MnSe₆ octahedron]", "Zr": "6 Se (3 at 2.70, 2 at 2.76 and 1 at 2.77 Å), 1 Mn at 3.20 Å and 2 Zr at 3.61 Å [ZrSe₆ octahedron, angles 86 to 96°]", "Se1": "1 Mn at 2.64 Å and 3 Zr at 2.70 Å", "Se2": "2 Mn at 2.69 Å and 3 Zr (2 at 2.76 and 1 at 2.77 Å)"}, "shortest_distances_of_other_pairs_Å": {"Mn–Mn": 3.76}, "lowest_mixture_of_other_formulas": [{"formula": "Zr2Se3", "space_group": "Cc", "share_of_atoms": 0.714, "formation_energy_eV_per_atom": -1.59, "structure_is_by_analogy": true}, {"formula": "MnSe", "space_group": "F-43m", "share_of_atoms": 0.286, "formation_energy_eV_per_atom": -0.94, "structure_is_from": "the Materials Project"}], "energy_above_that_mixture_meV_per_atom": 11}, "notes_on_the_results": {"notes": ["Through its 6 Se, Mn shares faces with 2 Zr, edges with 2 Mn, and corners with 12 Zr. Through its 6 Se, Zr shares a face with 1 Mn, edges with 6 Zr, and corners with 6 Mn.", "The formation energy is relative to antiferromagnetic δ-Mn (lower in r²SCAN than its usual form), ω-Zr (lower in r²SCAN than its usual form) and trigonal Se.", "The MnSe in the mixture lies 40 meV per atom below its usual form, which is in space group Fm-3m (COD 1541251).", "The relaxed crystal is itself among the listed phases, one from Alexandria."]}, "run_times": {"relaxation_and_ground_state": ["The learned potential PET-OMat, first guess at the structure, which DFT may not use (7 atoms): 9 s on 4 vCPUs (AMD EPYC).", "r²SCAN single point, 2 runs (7 atoms, spin-polarised): 13 s (60 k-points) and 39 s (648 k-points) on 4 vCPUs.", "r²SCAN single point (7 atoms, 768 k-points, spin-polarised): 31 s on 16 vCPUs (AMD EPYC).", "r²SCAN relaxation (7 atoms, 240 k-points, spin-polarised, 6 steps): 13 s on 16 vCPUs (AMD EPYC).", "r²SCAN single point, 10 runs (spin-polarised): from 8 s (7 atoms, 288 k-points, light settings) to 31 s (14 atoms, 384 k-points) on 16 vCPUs (AMD EPYC), summing to 2.5 min.", "r²SCAN single point with band energies (14 atoms, 384 k-points, bands at 232 k-points, spin-polarised): 2.2 min on 16 vCPUs (Intel Xeon).", "Together these used 90 vCPU-minutes."]}}